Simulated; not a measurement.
{"formula": "Ca2ZnGe2O7", "space_group": "P-42_1m", "property": "large polarons", "method": {"name": "r²SCAN, by Fröhlich's model and Feynman's solution of it, from the band masses, the Born charges and the vibrations at Γ", "program": "dft", "known_error": "In our tests on six simple semiconductors and halides, the electrons' coupling lay within 20% of the value that follows from measurements in five (listed by Devreese, arXiv:cond-mat/0004497) and was half of it in CuCl (whose measured phonon we took from memory), and holes, edges of d or f bands and compounds of Pb, Bi or Po weren't tested."}, "notes": ["Masses are in electron masses, at the polar phonons' energy from each band edge, and α is the Fröhlich coupling. The model leaves out short-range forces, which can trap a carrier whatever its α.", "The remaining notes are on the crystal's structure and ground state.", "The gap in r²SCAN is typically 20 to 30% too narrow, by our tests."], "caution": "Some of these results are doubtful; see the notes after them.", "structure": {"cell": {"a": 7.959, "c": 5.155}, "sites": [["Ca", "4e", 0.1661, 0.6661, 0.4917], ["Zn", "2a", 0, 0, 0], ["Ge", "4e", 0.3549, 0.8549, 0.0568], ["O", "2c", 0, 0.5, 0.7985], ["O", "4e", 0.3604, 0.8604, 0.7234], ["O", "8f", 0.0864, 0.1732, 0.7747]], "relaxed_in": "r²SCAN", "starting_structure": "a measured one from the Crystallography Open Database"}, "values": {"electron_frohlich_coupling": null, "electron_polaron_binding_meV": null, "electron_polaron_mass_m_e": null, "hole_frohlich_coupling": null, "hole_polaron_binding_meV": null, "hole_polaron_mass_m_e": null, "mean_longitudinal_polar_phonon_meV": null}, "ground_state": {"method": "r²SCAN", "program": "dft", "energy_above_hull_meV_per_atom": 29, "magnetic_order": "none"}, "notes_on_the_results": {"notes": ["A vibration at Γ is imaginary, at 71i cm⁻¹, so the crystal would distort. That vibration's kinetic energy is 48% Ca and 47% O.", "ε∞ is 3.13. What follows is for the undistorted crystal, and leaves out any vibration that stays imaginary with the long wave's own field. By the others, 1/ε∞ − 1/ε₀, as a mean over directions, is 0.241. The longitudinal polar modes that screen most lie between 19 and 103 meV. One mean stands for them only roughly. Of all this, only ε∞ counts as a value.", "Electrons, at Γ: the conductivity mass is 0.42, and α uses ⟨√m⟩² = 0.42. Summed over the polar modes, α is 2.74, and with a mean phonon of 48 meV the length √(ħ/2mω) is 13.7 Å. The polaron is bound by 137 meV, and its mass is 0.73. None of these numbers for the electrons counts as a value, since the crystal would distort.", "Holes, at Γ: the conductivity mass is 2.4, and α uses ⟨√m⟩² = 2.9, over 2 bands. Summed over the polar modes, α is 7.18, and with a mean phonon of 48 meV the length √(ħ/2mω) is 5.2 Å. The polaron is bound by 406 meV, and its mass is 100. With the band's anisotropy, the coupling is taken to add to the polaron's mass as α = 8.41 would in a round band. The bands' mixing, which is left out, would make the polaron heavier. By direction and band, the masses run from about 0.52 to 21 or more, so one mass stands for them only roughly. The polaron's binding and mass are unsure, since so strongly coupled a carrier may well trap itself and hop, which a large polaron's model doesn't describe. None of these numbers for the holes counts as a value, since the crystal would distort, and since in r²SCAN another valley at M, or a flat stretch of the band, lies within 0.05 eV of their edge, and the model leaves that out."]}, "run_times": {"this_property": ["r²SCAN DFPT Γ-point phonons, permittivity and Born charges with their ground state (24 atoms, 24 k-points, further k-points of its own for the field's response): 64 s on 16 vCPUs (AMD EPYC).", "r²SCAN single point with band energies (24 atoms, 24 k-points, bands at 49 k-points): 18 s on 16 vCPUs (AMD EPYC).", "r²SCAN single point with band energies, 2 runs (24 atoms, 24 k-points, bands at 3 k-points): 13 to 16 s each on 4 vCPUs (AMD EPYC).", "Together these used 24 vCPU-minutes."]}}